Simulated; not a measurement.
{"formula": "TlBeCrTe3", "space_group": "P2_1/m", "property": "relaxed structure and formation energy", "method": {"name": "r²SCAN+rVV10", "program": "our DFT code"}, "notes": ["A learned potential took the relaxation's first steps, and DFT finished it. No distortion of lower symmetry was looked for, except any that an order of spins or orbitals brings, so the crystal may be unstable against one.", "The values with spin–orbit coupling rest on a further run, with no atom moved and the spins started along c. All the others leave it out. In our tests on six compounds, our DFT code and VASP differed by 0.01 eV per atom on average in the coupling's effect on the formation energy.", "The hull is built from a list of measured and predicted phases of these elements, in the same method. Most of those were relaxed by a learned potential and then loosely by DFT, which in a few left the potential's cell as it was.", "In our tests the cohesive energies of 22 transition metals missed by 0.4 eV per atom on average, and a compound carries its elements' errors in proportion.", "Without spin–orbit coupling, which lowers free atoms of Tl, Pb, Bi and Po, the cohesive energy is too high.", "A label such as Te1 counts that element's sites, in the structure's order.", "Our list of phases has no other structure of this formula, so none was compared.", "Its gap is called direct or indirect in the zone of the magnetic cell, which is twice as large as the crystal's primitive cell and folds its bands.", "Without a U, the gap in r²SCAN+rVV10 of a compound with moments on an open d shell can be several times too narrow.", "With spin–orbit coupling a gap in r²SCAN+rVV10 is usually too narrow, so it needn't be nearer the real one than the gap without.", "r²SCAN+rVV10 can choose the wrong magnetic order, or give one to a crystal that really has none."], "caution": "Some of these results are doubtful; see the notes after them.", "values": {"formation_energy_eV_per_atom": -0.384, "energy_above_hull_meV_per_atom": 58, "cohesive_energy_eV_per_atom": 3.3, "band_gap_eV": 0.65, "gap_is_direct": false, "least_direct_gap_eV": 0.94, "density_g_per_cm3": 6.53, "volume_Å3_per_atom": 27.47, "magnetic_order": "antiferromagnetic", "kind_of_order_is_decided_in_this_method": true, "net_moment_μB_per_formula_unit": 0.0, "formation_energy_with_spin_orbit_eV_per_atom": -0.355, "band_gap_with_spin_orbit_eV": 0.4, "dimensions_of_bonding": 3, "is_polar": false, "nearest_neighbours_Å": {"Be–Te": 2.42, "Cr–Te": 2.71, "Tl–Te": 3.35}, "neighbours": {"Tl": "7 Te at 3.35 to 3.81 Å", "Be": "4 Te (1 at 2.42, 2 at 2.51 and 1 at 2.52 Å) [BeTe₄ tetrahedron]", "Cr": "6 Te at 2.71 to 2.84 Å [CrTe₆ octahedron, angles 85 to 94°]", "Te1": "3 Cr (1 at 2.71 and 2 at 2.75 Å) and 2 Tl at 3.35 Å", "Te2": "3 Be (2 at 2.51 and 1 at 2.52 Å), 1 Cr at 2.84 Å and 3 Tl (2 at 3.64 and 1 at 3.81 Å)", "Te3": "1 Be at 2.42 Å, 2 Cr at 2.77 Å and 2 Tl at 3.40 Å"}, "shortest_distances_of_other_pairs_Å": {"Be–Be": 2.86, "Be–Cr": 3.34}, "lowest_mixture_of_other_formulas": [{"formula": "TlCrTe2", "space_group": "P-3m1", "share_of_atoms": 0.667, "formation_energy_eV_per_atom": -0.432, "structure_is_from": "the Materials Project"}, {"formula": "BeTe", "space_group": "F-43m", "share_of_atoms": 0.333, "formation_energy_eV_per_atom": -0.461, "structure_is_from": "the Materials Project"}], "energy_above_that_mixture_meV_per_atom": 58}, "structure": {"cell": {"a": 8.306, "b": 4.008, "c": 10.822, "beta": 113.79}, "sites": [["Tl", "2e", 0.0202, 0.25, 0.2925], ["Be", "2e", 0.5259, 0.25, 0.6008], ["Cr", "2e", 0.4708, 0.25, 0.1511], ["Te", "2e", 0.3206, 0.25, 0.8778], ["Te", "2e", 0.669, 0.25, 0.4352], ["Te", "2e", 0.7478, 0.25, 0.8296]], "relaxed_in": "r²SCAN+rVV10", "before_relaxation": {"source": "a calculated one from the Alexandria database", "space_group": "P2_1/m", "cell": {"a": 8.517, "b": 4.021, "c": 10.867, "beta": 112.95}, "sites": [["Tl", "2e", 0.0186, 0.25, 0.2851], ["Be", "2e", 0.5198, 0.25, 0.5959], ["Cr", "2e", 0.4769, 0.25, 0.1538], ["Te", "2e", 0.3253, 0.25, 0.8823], ["Te", "2e", 0.6685, 0.25, 0.4354], ["Te", "2e", 0.7334, 0.25, 0.8223]]}}, "notes_on_the_results": {"notes": ["Through its 7 Te, Tl shares faces with 2 Tl and 1 Cr, edges with 2 Tl, 3 Be and 1 Cr, and corners with 5 Be and 8 Cr. Through its 4 Te, Be shares edges with 3 Tl, 2 Be and 2 Cr, and corners with 5 Tl, 2 Be (Be–Te–Be 106°) and 1 Cr. Through its 6 Te, Cr shares a face with 1 Tl, edges with 1 Tl, 2 Be and 4 Cr, and corners with 8 Tl and 1 Be.", "The formation energy is relative to hcp Tl, hcp Be, antiferromagnetic bcc Cr and trigonal Te.", "Its band edges weren't searched for again with spin–orbit coupling, so its gap with that may be too wide."], "on_the_method": {"known_error": "On compounds with a large volume per atom in our tests, it missed measured formation enthalpies by 0.06 eV per atom and volumes by 1.7% on average. Its competing phases and elements may have used any of our builds. Put on one zero, their energies agreed within 0.13 meV per atom in nine of ten, but about one magnetic run in fifty ended in another state."}}, "run_times": {"relaxation_and_ground_state": ["The learned potential PET-OMat, first guess at the structure, which DFT may not use (12 atoms): 10 s on 4 vCPUs (Intel Xeon).", "Our DFT code, r²SCAN+rVV10 single point (12 atoms, 32 k-points, spin-polarised): 16 s on 4 vCPUs (Intel Xeon).", "Our DFT code, r²SCAN+rVV10 single point, 13 runs (spin-polarised): from 5 s (12 atoms, 60 k-points, light settings) to 20 s (12 atoms, 144 k-points) on 16 vCPUs, summing to 2.5 min.", "Our DFT code, r²SCAN+rVV10 relaxation, 4 runs (spin-polarised): from 16 s (12 atoms, 120 k-points, 2 steps) to 49 s (24 atoms, 60 k-points, 4 steps) on 16 vCPUs (Intel Xeon), summing to 2.0 min.", "Our DFT code, r²SCAN+rVV10 single point with band energies, 4 runs (24 atoms, spin-polarised): from 21 s (60 k-points, bands at 15 k-points) to 2.1 min (60 k-points, bands at 83 k-points) on 16 vCPUs, summing to 4.7 min.", "Our DFT code, r²SCAN+rVV10+SOC single point with band energies (24 atoms, 18 k-points, bands at 14 k-points): 77 s on 16 vCPUs (Intel Xeon).", "Together these used 2.8 vCPU-hours."]}}